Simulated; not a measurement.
{"formula": "GaSnTe", "space_group": "R-3m", "property": "relaxed structure and formation energy", "method": {"name": "r²SCAN+rVV10", "program": "dft", "known_error": "On layered crystals in our tests, it missed measured formation enthalpies by 0.08 eV per atom and volumes by 1.9% on average. Its competing phases and elements may have used any of our builds. Put on one zero, their energies agreed within 0.13 meV per atom in nine of ten, but about one magnetic run in fifty ended in another state."}, "notes": ["A learned potential took the relaxation's first steps, and DFT finished it. No distortion of lower symmetry was looked for, except any that an order of spins or orbitals brings, so the crystal may be unstable against one.", "The values with spin–orbit coupling rest on a further run, with no atom moved. All the others leave it out.", "The hull is built from a list of measured and predicted phases of these elements, in the same method. Most of those were relaxed by a learned potential and then loosely by DFT, which in a few left the potential's cell as it was.", "The formation energy is relative to α-Ga, grey Sn and trigonal Te.", "Our list of phases has no other structure of this formula, so none was compared."], "caution": "Some of these results are doubtful; see the notes after them.", "values": {"formation_energy_eV_per_atom": -0.199, "energy_above_hull_meV_per_atom": 78, "cohesive_energy_eV_per_atom": 3.2, "band_gap_eV": 0.0, "states_at_fermi_level_per_eV_per_atom": 0.05, "unenhanced_sommerfeld_coefficient_mJ_per_K2_per_mol_of_atoms": 0.12, "density_g_per_cm3": 5.44, "volume_Å3_per_atom": 32.16, "magnetic_order": "none", "formation_energy_with_spin_orbit_eV_per_atom": -0.197, "band_gap_with_spin_orbit_eV": 0.0, "states_at_fermi_level_with_spin_orbit_per_eV_per_atom": 0.07, "dimensions_of_bonding": 2, "is_polar": false, "nearest_neighbours_Å": {"Ga–Sn": 2.61, "Ga–Te": 2.74}, "neighbours": {"Ga": "1 Sn at 2.61 Å and 3 Te at 2.74 Å [GaTe₃, with angles of 103°]", "Sn": "1 Ga at 2.61 Å and 3 Sn at 2.72 Å", "Te": "3 Ga at 2.74 Å [TeGa₃ trigonal pyramid]"}, "lowest_mixture_of_other_formulas": [{"formula": "GaTe", "space_group": "C2/m", "share_of_atoms": 0.667, "formation_energy_eV_per_atom": -0.416, "structure_is_from": "the Materials Project"}, {"formula": "Sn", "share_of_atoms": 0.333}], "energy_above_that_mixture_meV_per_atom": 78}, "structure": {"cell": {"a": 4.298, "c": 36.19}, "sites": [["Ga", "6c", 0, 0, 0.2459], ["Sn", "6c", 0, 0, 0.3179], ["Te", "6c", 0, 0, 0.1193]], "relaxed_in": "r²SCAN+rVV10", "before_relaxation": {"source": "a calculated one from the Alexandria database", "space_group": "R-3m", "cell": {"a": 4.369, "c": 37.482}, "sites": [["Ga", "6c", 0, 0, 0.2474], ["Sn", "6c", 0, 0, 0.3183], ["Te", "6c", 0, 0, 0.117]]}}, "notes_on_the_results": {"notes": ["The states at the Fermi level are averaged over about 0.1 eV. Its bands overlap so little that this average may be what gives it most of them, so they and the Sommerfeld coefficient are only rough.", "Through its 3 Te, Ga shares corners with 6 Ga (Ga–Te–Ga 103°). That count leaves out Sn.", "The strongest bonds, judged by their lengths, form layers, and the shortest contact between those is Te–Te at 4.23 Å.", "No moments survive from a start with parallel spins.", "It has no gap, as the valence and conduction bands overlap, by at least 0.06 eV.", "With spin–orbit coupling it has no gap, as the valence and conduction bands overlap by at least 0.14 eV. Without it there is none, as they overlap by at least 0.06 eV. The two overlaps come from different k-points, so a change in them needn't all be the coupling's.", "Its bands, in r²SCAN+rVV10, touch or overlap only slightly, and that functional can close a real gap."]}, "run_times": {"relaxation_and_ground_state": ["The learned potential PET-MAD, first guess at the structure, which DFT may not use (6 atoms): 9 s on 4 vCPUs (AMD EPYC).", "r²SCAN+rVV10 single point, 3 runs (6 atoms): from 6 s (169 k-points, light settings) to 10 s (64 k-points, spin-polarised) on 4 vCPUs (AMD EPYC), summing to 25 s.", "r²SCAN+rVV10 relaxation, 2 runs (6 atoms): 10 s (196 k-points, 8 steps) and 15 s (578 k-points, 5 steps) on 16 vCPUs (AMD EPYC).", "r²SCAN+rVV10 single point with band energies, 2 runs (6 atoms, 338 k-points): 9 s (bands at 144 k-points) and 16 s (bands at 438 k-points) on 16 vCPUs (AMD EPYC).", "r²SCAN+rVV10 single point with band energies, 2 runs (6 atoms, 338 k-points): 13 s (bands at 36 k-points) and 13 s (bands at 19 k-points) on 4 vCPUs (AMD EPYC).", "r²SCAN+rVV10 single point with density of states (6 atoms, 98 k-points, 784-point k-mesh for the density of states): 20 s on 4 vCPUs (AMD EPYC).", "r²SCAN+rVV10+SOC single point with density of states (6 atoms, 98 k-points, 784-point k-mesh for the density of states): 40 s on 16 vCPUs (AMD EPYC).", "r²SCAN+rVV10+SOC single point with band energies (6 atoms, 98 k-points, bands at 9 k-points): 7 s on 16 vCPUs (AMD EPYC).", "Together these used 31 vCPU-minutes."]}}